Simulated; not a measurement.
{"formula": "Ba3NiON2", "space_group": "P4/mmm", "property": "dielectric response", "method": {"name": "r²SCAN finite displacements for the vibrations and the Born charges, by forces and Berry phases, and PBEsol+U (U = 6.2 eV on Ni) perturbation theory for the electronic permittivity, at 0 K, in its magnetic order and averaged over that order's domains", "program": "dft", "known_error": "In our tests on magnetic insulators, nearly all with a U, PBEsol's electronic permittivity on its own structures was typically 17% above the measured one (17 crystals, whose mean errors ran from 5 to 40%), and in CrN, where it stood in as it does here, both permittivities were about 35% above those of one measured film."}, "notes": ["The indices and the reflectance, at normal incidence, hold well below the gap and above the vibrations, and the polarisability is by Clausius and Mossotti's relation. A single permittivity is a mean over directions, and the single index and the reflectance follow from the mean electronic permittivity. The principal indices are listed lowest first, and the birefringence is their spread.", "Tensors have x along a and y in the plane of a and b, and a Born tensor is that of the atom at its site's listed position, with a row for each direction of the field. An element's sites are numbered in the structure's order.", "The listed frequencies are harmonic, at Γ and transverse, with each degenerate set given once. Stability away from Γ wasn't calculated.", "The remaining notes are on the crystal's structure and ground state.", "r²SCAN can choose the wrong magnetic order, or give one to a crystal that really has none."], "caution": "Some of these results are doubtful; see the notes after them.", "structure": {"cell": {"a": 4.041, "c": 9.165}, "sites": [["Ba", "1a", 0, 0, 0], ["Ba", "2h", 0.5, 0.5, 0.2937], ["Ni", "1b", 0, 0, 0.5], ["O", "1c", 0.5, 0.5, 0], ["N", "2g", 0, 0, 0.3103]], "relaxed_in": "r²SCAN", "starting_structure": "a calculated one, made by putting other elements into a structure from the Materials Project or the Crystallography Open Database and relaxing it with the learned potential PET-OMat"}, "values": {"static_permittivity": 40.5, "electronic_permittivity": 6.6, "ionic_permittivity": 33.9, "refractive_index": 2.57, "principal_refractive_indices": [2.528, 2.528, 2.649], "birefringence": 0.122, "reflectance_below_the_gap": 0.193, "electronic_polarisability_Å3_per_formula_unit": 23.3, "static_permittivity_tensor": [[48.0, 0, 0], [0, 48.0, 0], [0, 0, 25.3]], "electronic_permittivity_tensor": [[6.39, 0, 0], [0, 6.39, 0], [0, 0, 7.02]], "born_charges_e": [{"site": "Ba1", "mean": 3.25, "tensor": [[2.69, 0, 0], [0, 2.69, 0], [0, 0, 4.36]]}, {"site": "Ba2", "mean": 2.66, "tensor": [[2.86, 0, 0], [0, 2.86, 0], [0, 0, 2.25]]}, {"site": "Ni", "mean": -0.6, "tensor": [[-1.74, 0, 0], [0, -1.74, 0], [0, 0, 1.67]]}, {"site": "O", "mean": -2.91, "tensor": [[-2.43, 0, 0], [0, -2.43, 0], [0, 0, -3.87]]}, {"site": "N", "mean": -2.53, "tensor": [[-2.12, 0, 0], [0, -2.12, 0], [0, 0, -3.33]]}], "infrared_active_frequencies_cm-1": [55, 93, 113, 126, 129, 260, 263, 745], "permittivity_that_each_adds": [15.6, 4.35, 2.6, 1.59, 6.73, 1.67, 1.05, 0.24], "other_optical_frequencies_cm-1": [63, 127, 177, 732], "highest_polar_longitudinal_frequency_cm-1": 787}, "ground_state": {"method": "r²SCAN", "program": "dft", "energy_above_hull_meV_per_atom": 4, "magnetic_order": "antiferromagnetic", "kind_of_order_is_decided_in_this_method": false}, "notes_on_the_results": {"notes": ["Perturbation theory here doesn't take r²SCAN with spin, so the electronic permittivity is PBEsol+U's, on the same structure. HSE06 gave no electronic permittivity. The response to a field didn't converge with the k-points of our usual mesh, and no finer one was run. So PBEsol stood in for HSE06, with a U of 6.2 eV on Ni. In our tests PBEsol+U's value was 8 to 34% above HSE06's in seven magnets, and 81% in one with a narrow gap, so it doesn't compare well with another crystal's in HSE06.", "Of the 33.9 that the ions add to the mean permittivity, 15.6 comes from the vibration at 55 cm⁻¹ (kinetic energy 80% Ba), 6.73 from that at 129 cm⁻¹ (49% Ni, 34% Ba and 15% N) and 4.35 from that at 93 cm⁻¹ (85% O). The polar vibrations' mean frequency, weighted by what each adds and taken over inverse squares, is 73 cm⁻¹.", "The lowest optical vibration's kinetic energy is 80% Ba, and the highest one's 68% N and 32% Ni.", "With so narrow a gap the electronic permittivity can be far off.", "The structure's symmetry forbids piezoelectricity.", "For comparison, the crystal was relaxed again and calculated wholly in PBEsol, with a U of 6.2 eV on Ni. Its volume there is 3.0% smaller. Its gap on the k-mesh is then 1.02 eV. That gives a mean electronic permittivity of 6.81 and a static one of 55.7, with the lowest vibration at 50 cm⁻¹. That relaxation, and any run in PBEsol with phonons or Berry phases, count in this record's times, but not in its values.", "A separate calculation in HSE06, on the structure that is given, and free to go on to a finer k-mesh, gave a mean electronic permittivity of 5.13.", "The remaining notes are on the crystal's structure and ground state.", "The magnetic order is undecided, since the states that were compared may fill their orbitals differently.", "Without a U, the gap in r²SCAN of a compound with moments on an open d shell can be several times too narrow."]}, "run_times": {"this_property": ["r²SCAN finite-difference Γ-point phonons with their ground state, 2 runs (14 atoms, spin-polarised): 1.7 min (72 k-points) and 5.8 min (288 k-points) on 16 vCPUs (AMD EPYC).", "r²SCAN single point with Berry-phase polarisation, 13 runs (14 atoms, 225 k-points, spin-polarised): 12 to 64 s each on 16 vCPUs (AMD EPYC), summing to 8.5 min.", "HSE06 single point (14 atoms, 32 k-points, spin-polarised): 32 s on 16 vCPUs (AMD EPYC).", "HSE06 DFPT permittivity and Born charges with their ground state (14 atoms, 32 k-points, spin-polarised): 41 min on 32 vCPUs (AMD EPYC).", "PBEsol+U single point, 4 runs (14 atoms, spin-polarised): from 11 s (32 k-points) to 26 s (120 k-points) on 4 vCPUs (AMD EPYC), summing to 85 s.", "PBEsol+U single point with band energies, 3 runs (14 atoms, 120 k-points, spin-polarised): from 11 s (bands at 25 k-points) to 20 s (bands at 55 k-points) on 16 vCPUs (AMD EPYC), summing to 47 s.", "PBEsol+U single point with band energies (14 atoms, 120 k-points, bands at 9 k-points, spin-polarised): 27 s on 4 vCPUs (AMD EPYC).", "PBEsol+U DFPT permittivity and Born charges with their ground state (14 atoms, 72 k-points, further k-points of its own for the field's response, spin-polarised): 66 s on 16 vCPUs (AMD EPYC).", "PBEsol+U relaxation (14 atoms, 64 k-points, spin-polarised, 6 steps): 11 s on 16 vCPUs (AMD EPYC).", "PBEsol+U DFPT Γ-point phonons, permittivity and Born charges with their ground state (14 atoms, 72 k-points, further k-points of its own for the field's response, spin-polarised): 3.6 min on 16 vCPUs (AMD EPYC).", "PBEsol+U DFPT Γ-point phonons with their ground state (14 atoms, 288 k-points, spin-polarised): 2.4 min on 16 vCPUs (AMD EPYC).", "Together these used 29 vCPU-hours."]}}